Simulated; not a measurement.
{"formula": "C11H21N2O5P", "space_group": "P2_1", "property": "effective masses", "method": {"name": "r²SCAN+rVV10 without spin–orbit coupling or phonons, as the bare bands' conductivity masses, averaged over each edge's carriers at 300 K", "program": "The DFT code and BoltzTraP2 26.3.1"}, "notes": ["A carrier's mass is the harmonic mean over directions.", "The distance to the next band is the least at one k-point, among the states within 0.1 eV of the edge.", "A density-of-states mass gives the effective density of states at 300 K, and can lie under the conductivity mass where a band isn't parabolic.", "Values are capped at 50 mₑ. A heavier mass is only rough, and the interpolation's noise can make it far too light.", "Coordinates of k are in the reciprocal axes of the conventional cell.", "The remaining notes are on the crystal's structure and ground state.", "In a crystal of molecules, the gap in r²SCAN+rVV10 was typically 35 to 45% narrower than by G₀W₀ in our tests."], "caution": "Some of these results are doubtful; see the notes after them.", "values": {"electron_mass_mₑ": 7.8, "electron_masses_by_direction_mₑ": {"along a": 2.8, "along b": 36, "normal to the ab plane": "over 50"}, "electron_density_of_states_mass_mₑ": 13, "effective_density_of_conduction_states_at_300_K_per_cm3": 1.2e+21, "conduction_bottom_at": "zone-boundary point k = (0, 0.5, 0.5)", "distance_to_the_next_conduction_band_eV": 0.0, "hole_mass_mₑ": 23, "hole_masses_by_direction_mₑ": {"along b": 14, "at 9° from the normal to the bc plane": 21, "at 9° from c": "over 50"}, "hole_density_of_states_mass_mₑ": 12, "effective_density_of_valence_states_at_300_K_per_cm3": 9.9e+20, "valence_top_at": "zone-boundary point k = (0.5, 0, 0)", "distance_to_the_next_valence_band_eV": 0.0}, "structure": {"cell": {"a": 7.011, "b": 10.585, "c": 9.097, "beta": 97.5}, "sites": [["C", "2a", 0.017, 0, 0.0265], ["C", "2a", 0.0585, 0.119, 0.1156], ["C", "2a", 0.1256, 0.8059, 0.6329], ["C", "2a", 0.1747, 0.4911, 0.0657], ["C", "2a", 0.2359, 0.6948, 0.4147], ["C", "2a", 0.2527, 0.2535, 0.7883], ["C", "2a", 0.2854, 0.7283, 0.5786], ["C", "2a", 0.2887, 0.1164, 0.7552], ["C", "2a", 0.3151, 0.6083, 0.6711], ["C", "2a", 0.4449, 0.8263, 0.0944], ["C", "2a", 0.4702, 0.8063, 0.6042], ["H", "2a", 0.044, 0.6932, 0.9249], ["H", "2a", 0.095, 0.8902, 0.5653], ["H", "2a", 0.1077, 0.6355, 0.3957], ["H", "2a", 0.1633, 0.8322, 0.7495], ["H", "2a", 0.1482, 0.2956, 0.7035], ["H", "2a", 0.2043, 0.1528, 0.1046], ["H", "2a", 0.1879, 0.4041, 0.1302], ["H", "2a", 0.1968, 0.5723, 0.1404], ["H", "2a", 0.1566, 0.063, 0.7606], ["H", "2a", 0.2108, 0.7806, 0.3485], ["H", "2a", 0.2029, 0.2655, 0.8961], ["H", "2a", 0.2901, 0.4956, -0.0045], ["H", "2a", 0.3128, 0.9587, 0.2109], ["H", "2a", 0.3551, 0.6431, 0.3769], ["H", "2a", 0.3277, 0.1048, 0.6438], ["H", "2a", 0.3616, 0.6306, 0.7875], ["H", "2a", 0.4, 0.076, 0.8366], ["H", "2a", 0.4192, 0.546, 0.6296], ["H", "2a", 0.4504, 0.895, 0.543], ["H", "2a", 0.4114, 0.2551, 0.4351], ["H", "2a", 0.5086, 0.8271, 0.7221], ["P", "2a", 0.0576, 0.0991, 0.3126], ["O", "2a", 0.0558, 0.2354, 0.3819], ["O", "2a", 0.1373, 0.5341, 0.6615], ["O", "2a", 0.2255, 0.0244, 0.3777], ["O", "2a", 0.4494, 0.7568, 0.9884], ["O", "2a", 0.4222, 0.3309, 0.7849], ["N", "2a", 0.1353, 0.9081, 0.0197], ["N", "2a", 0.3084, 0.9161, 0.1092]], "relaxed_in": "r²SCAN+rVV10", "starting_structure": "a measured one from the Crystallography Open Database"}, "ground_state": {"method": "r²SCAN+rVV10", "program": "dft", "energy_above_hull_meV_per_atom": 195, "magnetic_order": "none"}, "notes_on_the_results": {"notes": ["Electrons, whose edge lies at the zone-boundary point k = (0, 0.5, 0.5): 2.83 mₑ along a, 35.8 along b and 480 normal to the ab plane, with a harmonic mean of 7.82. Their density-of-states mass, with all bands and valleys, is 13.3 mₑ. Two bands meet at the edge, to within 5 meV.", "Holes, whose edge lies at the zone-boundary point k = (0.5, 0, 0): 13.6 mₑ along b, 21.0 at 9° from the normal to the bc plane and 84 at 9° from c, with a harmonic mean of 22.5. Their density-of-states mass, with all bands and valleys, is 11.6 mₑ. At the edge's own wavevector, the next band lies 0.09 eV lower. Among the states within 0.1 eV of the edge, that vertical distance falls to zero.", "HSE06 puts the conduction bottom near k = (0, 0.33, 0), so the electrons' masses may differ from these.", "The remaining notes are on the crystal's structure and ground state.", "Its volume ends 9% smaller than in the measured structure from which it began. The calculation leaves out thermal and zero-point expansion."], "on_the_method": {"known_error": "We have no test on crystals of molecules or on bands as narrow as its electrons' and holes', whose masses depend strongly on the functional, and whose real carriers often hop as small polarons."}}, "run_times": {"this_property": ["r²SCAN+rVV10 single point with band energies, 6 runs (80 atoms, 20 k-points): from 15 s (bands at 1 k-point) to 7.2 min (bands at 320 k-points) on 16 vCPUs, summing to 14 min.", "BoltzTraP2, band interpolation and Boltzmann transport (80 atoms, 4 bands, 212 irreducible k-points): 2 s on 4 vCPUs (AMD EPYC).", "Together these used 3.7 vCPU-hours."]}}